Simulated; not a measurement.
{"formula": "Na3Sc2V3O12", "space_group": "Ia-3d", "property": "spin–orbit splittings at the band edges", "method": {"name": "r²SCAN with spin–orbit coupling", "program": "dft", "known_error": "In our tests on 11 semiconductors with no atom heavier than tellurium, r²SCAN's split-off energies were typically 5% under the measured ones (in Carrier and Wei, arXiv:cond-mat/0403409), while its gaps are usually too narrow, and its spin splittings have had only one test against measurement (Sakano et al., arXiv:1205.3005)."}, "notes": ["The bands, and so the gap, were made self-consistent with spin–orbit coupling, with no atom moved.", "The crystal has an inversion, which with time reversal keeps every level twofold, so no band's spins are split.", "The remaining notes are on the crystal's structure and ground state.", "In a chromate or an alkali metal's vanadate, the gap in r²SCAN can be too wide, as four were by 15 to 23% in our tests."], "structure": {"cell": {"a": 12.572}, "sites": [["Na", "24c", 0.125, 0, 0.25], ["Sc", "16a", 0, 0, 0], ["V", "24d", 0.375, 0, 0.25], ["O", "96h", 0.041, 0.0487, 0.6543]], "relaxed_in": "r²SCAN", "starting_structure": "a calculated one from the Materials Project"}, "values": {"r²SCAN_gap_without_the_coupling_eV": 3.6, "r²SCAN_gap_with_the_coupling_eV": 3.6, "valence_top_at": "Γ", "conduction_bottom_at": "Γ", "valence_spin_splitting_meV": 0, "valence_spin_splitting_coefficient_α_eV_Å": 0, "conduction_spin_splitting_meV": 0, "conduction_spin_splitting_coefficient_α_eV_Å": 0}, "ground_state": {"method": "r²SCAN", "program": "dft", "energy_above_hull_meV_per_atom": 0, "magnetic_order": "none"}, "notes_on_the_results": {"notes": ["Without the coupling, neither edge is a threefold level that lies clear of the other bands, so no split-off energy is given."]}, "run_times": {"this_property": ["r²SCAN+SOC single point with band energies (80 atoms, 3×3×3 k-mesh, with a search for the band edges over many further k-points): 44 s on 16 vCPUs (AMD EPYC)."]}}